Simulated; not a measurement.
{"formula": "BaPaTaO6", "space_group": "P-31c", "property": "orbital make-up of the electronic states", "method": {"name": "r²SCAN, with Löwdin's projections of the states", "program": "our DFT code", "known_error": "In our tests on 61 crystals, our DFT code and VASP agreed within 0.05 eV on a centre and 1 point on a share nine times in ten, but another choice of orbitals often changes a share by 10 to 60% of itself, and typically moves a centre by 0.1 eV, or by 0.3 for an early metal's d and 0.7 for a metal's p."}, "notes": ["Our DFT code projects the states on free atoms' orbitals, made orthogonal by Löwdin's method, and our own script averages over energy, so counts and shares are approximate.", "A shell's centre is the mean energy of the middle 80% of its filled states, over all its element's atoms, and its marks are the means around their 10% and 90% points. Its count includes its share of the bonds, so a formally empty shell has one too.", "What a shell has below the lowest energy that is counted, as in the 2s bands of N, O and F, is left out, so its count can be short.", "Energies are from the valence-band top, and states are counted down to −12 eV, or −17 for Ba 5p. A shell may have gaps between its marks, so its centre is a mean and needn't be a level. Weight in a distant band can pull a mark far out, and the centre too.", "In reality the 5f states of Pa are much changed by spin–orbit coupling and by correlation, which are left out, so their figures are only a rough guide.", "The shares of the highest filled and the lowest empty state are means over any states that are degenerate with them. Those within 0.3 eV can differ, since a flatter band nearby can outweigh that state.", "The rest of the states lies in shells that aren't named, such as most elements' outer s, or in no orbital, as between the atoms. Most metals' empty p shells aren't projected on, so their neighbours' counts and shares take in part of that weight.", "The empty d shell of Ba is projected on for the shares, and not for the counts.", "The d shells of Ba and Pa are wide enough to take in part of the neighbours' states, so their weight in the filled states can be too high.", "These states are calculated without spin–orbit coupling, which would split Ba 5p and Ta 5d.", "The remaining notes are on the crystal's structure and ground state.", "Few compounds of Pa have been made, so a missing competing phase is likelier than usual.", "Where empty 5f levels set the gap, that in r²SCAN can be far narrower than a hybrid functional's, and we haven't tested it against measurement.", "With spin–orbit coupling a gap in r²SCAN is usually too narrow, so it needn't be nearer the real one than the gap without."], "values": {"filled_shells": {"Ba 5p": {"electrons_per_atom": 5.9, "centre_eV": -10.22, "lower_mark_eV": -10.3, "upper_mark_eV": -9.6}, "Pa 6d": {"electrons_per_atom": 1.6, "centre_eV": -2.98, "lower_mark_eV": -3.9, "upper_mark_eV": -1.4}, "Pa 5f": {"electrons_per_atom": 1.5, "centre_eV": -1.46, "lower_mark_eV": -3.2, "upper_mark_eV": -0.4}, "Ta 5d": {"electrons_per_atom": 2.3, "centre_eV": -3.24, "lower_mark_eV": -3.9, "upper_mark_eV": -1.8}, "O 2p": {"electrons_per_atom": 4.8, "centre_eV": -1.89, "lower_mark_eV": -3.7, "upper_mark_eV": -0.5}}, "shares_within_0.3_eV_of_the_valence_band_top_percent": {"O 2p": 87, "Pa 5f": 5, "Ba 5d": 1, "Ta 5d": 1, "the rest": 7}, "shares_within_0.3_eV_of_the_conduction_band_bottom_percent": {"Pa 5f": 84, "Ta 5d": 9, "O 2p": 4, "Ba 5d": 1, "Pa 6d": 1, "the rest": 1}, "shares_of_the_highest_filled_state_percent": {"O 2p": 86, "Pa 5f": 5, "Ba 5d": 1, "the rest": 8}, "shares_of_the_lowest_empty_state_percent": {"Pa 5f": 97, "Ba 5d": 2, "O 2p": 1}}, "structure": {"cell": {"a": 5.678, "c": 11.064}, "sites": [["Ba", "2b", 0, 0, 0], ["Pa", "2c", "1/3", "2/3", 0.25], ["Ta", "2d", "2/3", "1/3", 0.25], ["O", "12i", 0.0232, 0.3944, 0.6503]], "relaxed_in": "r²SCAN", "starting_structure": "a calculated one from the Alexandria database"}, "ground_state": {"method": "r²SCAN", "program": "our DFT code", "energy_above_hull_meV_per_atom": 56, "magnetic_order": "none"}, "notes_on_the_results": {"notes": ["The highest energy at which Ba 5p holds most of the states is −10.15 eV, and the next band begins 6.15 eV above that."]}, "run_times": {"this_property": ["Our DFT code, r²SCAN single point with density of states, 2 runs (18 atoms, 75 k-points, 605-point k-mesh for the density of states): 20 to 27 s each on 16 vCPUs (Intel Xeon).", "Of these, the runs added for the analysis of the shells (methods run: r²SCAN) used 7.2 vCPU-minutes.", "Of these, the runs added for the analysis of the band edges (methods run: r²SCAN) used 5.3 vCPU-minutes.", "A calculation may also rest on runs that weren't added for it."]}}